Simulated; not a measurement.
{"molecule": "SiMe3(OiPr)", "what": "How isopropoxytrimethylsilane ionises, takes up an electron and breaks into ions, in the gas", "formula": "C6H16OSi", "ligands": {"Me": "methyl", "OiPr": "isopropoxo"}, "about": "Each species is calculated as one molecule in vacuum, in its lowest form found. Molecules are chosen to fill series, and some have never been made.", "series": ["The ions of MMe3(OiPr), in the gas", "The ions of Si(OiPr)X3, in the gas", "The ions of SiMe3X, in the gas", "Ions by the loss of Me from MMe3(OiPr), in the gas", "Ions by the loss of X from Si(OiPr)X3, in the gas", "Ions by the loss of Me from SiMe3X, in the gas", "Ions by the loss of OiPr from MMe3(OiPr), in the gas", "Ions by the loss of OiPr from Si(OiPr)X3, in the gas", "Ions by the loss of X from SiMe3X, in the gas"], "method": {"program": "PySCF 2.15.1, with density fitting. Our own code converges most of its orbitals, by direct minimisation, moves the atoms, and does some of its sums in a faster order.", "structures": "Relaxed in ωB97X-D3(BJ) and def2-TZVP (def2-SVP on C and H past 12 atoms), with core potentials beyond Kr, and with diffuse s and p functions for an anion. Differences of its forces gave the harmonic vibrations. Hirshfeld's charges and spins rest on spherical, spin-restricted Hartree–Fock atoms in their ground configurations, with fractional fillings.", "search": "A neutral's shapes, conformers and spins were searched with the learned potential OrbMol-v2, and then with DFT. Each ion was relaxed in its likely spins, first in def2-SVP, from the neutral's structure, from forms that the potential proposed and, with up to 8 atoms, from stretched and bent ones. It's the lowest form that any start reached, even if its bonds changed. Other isomers weren't searched for, and may lie lower.", "energies": "Differences of single points on those structures, with all electrons and scalar relativity (X2C), in x2c-TZVPPall with diffuse s, p and d functions (on H, x2c-TZVPall with a diffuse s). Each electronic state is the lowest found in ωB97X-D3(BJ), and the other methods start from it. Open shells are unrestricted, and so is a singlet where that was found to lower it. The main method is ωB97M-V, whose VV10 term is added after convergence, and B2GP-PLYP is a double hybrid. Each species has the spin that is lowest in ωB97M-V, unless all three other functionals put another lower. PBE0, and r²SCAN more so, tend to spread a hole or an extra electron too widely, which makes such ions too stable. An anion counts only if it holds its electron, in ωB97M-V and at its own structure, since the energy of one that doesn't depends on the basis.", "CCSD(T)": "On BHandHLYP's determinant of the same state, in x2c-QZVPPall with diffuse s to f functions (on H, x2c-TZVPPall with diffuse s and p). The empty orbitals are cut to the natural ones with fillings over about 10⁻⁴, and MP2 adds the rest. The valence is correlated, with the outer core of groups 1 to 12 and the filled d shell of groups 13 and 14. It isn't extrapolated to a complete basis.", "shared_terms": "Every method's value includes the same spin–orbit shift, from two-component X2C with Boettger's screening, in a split-valence basis, with 30% exact and 70% non-collinear Slater exchange, whose spin part is scaled where a transition metal's spin would otherwise change. In tests that scaling itself lowered a state by up to 0.14 eV (2% of an ionisation energy), and which states had it isn't recorded. The shift can also miss much of a degenerate level's lowering, which matters most in small radicals of heavy metals. Adiabatic values and thresholds are for 0 K, with the same unscaled zero-point energies. Vertical ones have none. An affinity is positive where the anion lies below the neutral.", "neutrals_whose_search_was_refined_in_PBE0-D3(BJ)_in_dft": ["SiMe3(OiPr)", "SiMe2(OiPr)", "CH3", "SiMe3", "OiPr"]}, "checks_against_measurements": ["On 58 measured vertical ionisation energies of main-group molecules (all closed-shell, and mostly halides, hydrides and organics), ωB97M-V is off by a mean of 0.14 eV (1.3%), which passes the limit of 3% that was set beforehand, as do its trends. It had no case like this one, so this counts as unchecked.", "On 34 measured adiabatic ionisation energies of main-group molecules (mostly small hydrides, halides and alkyls, and none of Ga, In, Sn or Zn), ωB97M-V is off by a mean of 0.16 eV (1.6%), which passes the limit of 3% that was set beforehand, as do its trends. It had no case like this one, so this counts as unchecked.", "On 16 measured thresholds of dissociative ionisation (of halomethanes, three hydrides and three carbonyls), ωB97M-V is off by a mean of 0.25 eV (2.1%), which passes the limit of 3% that was set beforehand, as do its trends. It had no case like this one, so this counts as unchecked.", "Vertical affinities and the other thresholds have no check of their own."], "check_of_the_search": "120 of these molecules, of up to 25 atoms, were drawn at random and calculated again from other starts, with twice the search. Of 63 main-group ones, 59 kept their ionisation energies and adiabatic affinity within 0.05 eV (about 0.5% of an ionisation energy), and in 1 a value changed by over 0.2 eV or only one search found the ion. Of 57 with a transition metal, 54 kept their ionisation energies and adiabatic affinity within 0.05 eV (about 0.5% of an ionisation energy), and in none a value changed by over 0.2 eV or only one search found the ion.", "check_in_a_second_code": "Psi4 1.11 repeated ωB97M-V's single points for 56 small molecules drawn at random, from its own first guess and with no search for the electronic state. Of 99 adiabatic ionisation energies and affinities, 88 agree within 0.02 eV (about 0.2% of an ionisation energy, or 1% of an affinity), and 9 differ by over 0.1 eV. In 8 of those Psi4's total energies are the higher, as they would be if it stopped in a higher state. The median difference is 0.3 meV. ", "ionisation": {"vertical_ionisation_energy": {"eV": {"ωB97M-V": 9.56, "PBE0-D3(BJ)": 9.22, "r²SCAN-D4": 8.99, "B2GP-PLYP-D3(BJ)": 9.68, "CCSD(T)": 9.73}, "agreement": "They agree on its sign, and span 0.74 eV (8% of ωB97M-V's).", "of_which_eV": {"spin–orbit": 0.0}}, "adiabatic_ionisation_energy": {"eV": {"ωB97M-V": 9.08, "PBE0-D3(BJ)": 8.88, "r²SCAN-D4": 8.72, "B2GP-PLYP-D3(BJ)": 9.04, "CCSD(T)": 9.18}, "agreement": "They agree on its sign, and span 0.46 eV (5% of ωB97M-V's).", "of_which_eV": {"zero-point": -0.07, "spin–orbit": 0.0}}, "the_ion's_relaxation_from_the_neutral's_structure_in_ωB97M-V_eV": -0.41, "the_orbital_that_is_emptied_in_ωB97M-V": {"percent_on": {"O 2p": 50, "C 2p": 38}, "rms_radius_Å": 1.9, "without_that_electron_it_is_a": "doublet"}}, "attachment": {"notes": ["At the neutral's structure, SiMe3(OiPr)⁻ isn't bound in these calculations, so no vertical affinity is given.", "No form of SiMe3(OiPr)⁻ was found that holds its electron and lies less than 1 eV above SiMe3(OiPr), in ωB97X-D3(BJ) and without zero-point energy."]}, "breaking": {"a_threshold_is": "The least energy that an electron has to bring, for two parts at rest in their lowest forms. An ion can appear later than that, since no barrier or rate of breaking is calculated, and attachment happens only at the molecule's resonances, which aren't calculated either. A negative threshold means that the step gives out energy. To break a bond into neutrals or an ion pair, an electron usually has to excite the molecule first, which can take several eV more than the energy given. Only the breaks that are listed were calculated, and another, such as one within a ligand or the loss of H2 or HX, may need less.", "breaks": [{"parts": [{"species": "SiMe2(OiPr)", "name": "isopropoxodimethylsilicon", "spins": {"SiMe2(OiPr)": "doublet", "SiMe2(OiPr)⁺": "singlet", "SiMe2(OiPr)⁻": "singlet"}, "in_ωB97M-V_eV": {"adiabatic ionisation energy": 5.68, "adiabatic electron affinity": 1.07}}, {"species": "CH3", "name": "methyl radical", "spins": {"CH3": "doublet", "CH3⁺": "singlet", "CH3⁻": "singlet"}, "in_ωB97M-V_eV": {"adiabatic ionisation energy": 9.74, "adiabatic electron affinity": 0.05}}], "thresholds": [{"bond dissociation energy at 0 K": "SiMe3(OiPr) → SiMe2(OiPr) + CH3", "eV": {"ωB97M-V": 4.06, "PBE0-D3(BJ)": 3.82, "r²SCAN-D4": 3.65, "B2GP-PLYP-D3(BJ)": 3.89, "CCSD(T)": 3.98}, "agreement": "They agree on its sign, and span 0.41 eV (10% of ωB97M-V's).", "of_which_eV": {"zero-point": -0.21, "spin–orbit": 0.0}}, {"dissociative ionisation": "e⁻ + SiMe3(OiPr) → SiMe2(OiPr)⁺ + CH3 + 2 e⁻", "eV": {"ωB97M-V": 9.74, "PBE0-D3(BJ)": 9.69, "r²SCAN-D4": 9.56, "B2GP-PLYP-D3(BJ)": 9.65, "CCSD(T)": 9.83}, "agreement": "They agree on its sign, and span 0.27 eV (3% of ωB97M-V's).", "of_which_eV": {"zero-point": -0.2, "spin–orbit": 0.0}, "dissociation_energy_of_SiMe3(OiPr)⁺_into_these_in_ωB97M-V_eV": 0.66}, {"dissociative ionisation": "e⁻ + SiMe3(OiPr) → SiMe2(OiPr) + CH3⁺ + 2 e⁻", "eV": {"ωB97M-V": 13.8, "PBE0-D3(BJ)": 13.81, "r²SCAN-D4": 13.8, "B2GP-PLYP-D3(BJ)": 13.66, "CCSD(T)": 13.79}, "agreement": "They agree on its sign, and span 0.15 eV (1% of ωB97M-V's).", "of_which_eV": {"zero-point": -0.17, "spin–orbit": 0.0}, "dissociation_energy_of_SiMe3(OiPr)⁺_into_these_in_ωB97M-V_eV": 4.72}, {"dissociative attachment": "e⁻ + SiMe3(OiPr) → SiMe2(OiPr)⁻ + CH3", "eV": {"ωB97M-V": 3.0, "PBE0-D3(BJ)": 2.97, "r²SCAN-D4": 2.84, "B2GP-PLYP-D3(BJ)": 2.99, "CCSD(T)": 2.94}, "agreement": "They agree on its sign, and span 0.16 eV (5% of ωB97M-V's).", "of_which_eV": {"zero-point": -0.28, "spin–orbit": 0.0}}, {"dissociative attachment": "e⁻ + SiMe3(OiPr) → SiMe2(OiPr) + CH3⁻", "eV": {"ωB97M-V": 4.01, "PBE0-D3(BJ)": 3.9, "r²SCAN-D4": 3.78, "B2GP-PLYP-D3(BJ)": 3.93, "CCSD(T)": 3.93}, "agreement": "They agree on its sign, and span 0.23 eV (6% of ωB97M-V's).", "of_which_eV": {"zero-point": -0.24, "spin–orbit": 0.0}}, {"ion pair": "e⁻ + SiMe3(OiPr) → SiMe2(OiPr)⁺ + CH3⁻ + e⁻", "eV": {"ωB97M-V": 9.69, "PBE0-D3(BJ)": 9.76, "r²SCAN-D4": 9.69, "B2GP-PLYP-D3(BJ)": 9.69, "CCSD(T)": 9.78}, "agreement": "They agree on its sign, and span 0.09 eV (1% of ωB97M-V's).", "of_which_eV": {"zero-point": -0.23, "spin–orbit": 0.0}}]}, {"parts": [{"species": "SiMe3", "name": "trimethylsilyl radical", "spins": {"SiMe3": "doublet", "SiMe3⁺": "singlet", "SiMe3⁻": "singlet"}, "in_ωB97M-V_eV": {"adiabatic ionisation energy": 6.05, "adiabatic electron affinity": 0.92}}, {"species": "OiPr", "name": "isopropoxyl radical", "spins": {"OiPr": "doublet", "OiPr⁺": "singlet", "OiPr⁻": "singlet"}, "in_ωB97M-V_eV": {"adiabatic ionisation energy, to OiPr⁺ (rearranged)": 5.56, "adiabatic electron affinity": 1.72}, "notes": ["OiPr⁺ has 1 stretched or broken C–H bond (1.89 Å) and 1 new O–H contact at a bonding distance (0.98 Å).", "In the search's def2-SVP, the lowest form with the neutral's bonds is a triplet 4.2 eV higher, which may not be a minimum."]}], "thresholds": [{"bond dissociation energy at 0 K": "SiMe3(OiPr) → SiMe3 + OiPr", "eV": {"ωB97M-V": 5.16, "PBE0-D3(BJ)": 4.82, "r²SCAN-D4": 4.78, "B2GP-PLYP-D3(BJ)": 5.12, "CCSD(T)": 5.2}, "agreement": "They agree on its sign, and span 0.42 eV (8% of ωB97M-V's).", "of_which_eV": {"zero-point": -0.15, "spin–orbit": 0.0}}, {"dissociative ionisation": "e⁻ + SiMe3(OiPr) → SiMe3⁺ + OiPr + 2 e⁻", "eV": {"ωB97M-V": 11.21, "PBE0-D3(BJ)": 11.06, "r²SCAN-D4": 11.08, "B2GP-PLYP-D3(BJ)": 11.28, "CCSD(T)": 11.46}, "agreement": "They agree on its sign, and span 0.40 eV (4% of ωB97M-V's).", "of_which_eV": {"zero-point": -0.17, "spin–orbit": 0.0}, "dissociation_energy_of_SiMe3(OiPr)⁺_into_these_in_ωB97M-V_eV": 2.13}, {"dissociative ionisation": "e⁻ + SiMe3(OiPr) → SiMe3 + OiPr⁺ (rearranged) + 2 e⁻", "eV": {"ωB97M-V": 10.73, "PBE0-D3(BJ)": 10.47, "r²SCAN-D4": 10.47, "B2GP-PLYP-D3(BJ)": 10.71, "CCSD(T)": 10.86}, "agreement": "They agree on its sign, and span 0.39 eV (4% of ωB97M-V's).", "of_which_eV": {"zero-point": -0.09, "spin–orbit": 0.0}, "dissociation_energy_of_SiMe3(OiPr)⁺_into_these_in_ωB97M-V_eV": 1.64}, {"dissociative attachment": "e⁻ + SiMe3(OiPr) → SiMe3⁻ + OiPr", "eV": {"ωB97M-V": 4.24, "PBE0-D3(BJ)": 4.11, "r²SCAN-D4": 4.1, "B2GP-PLYP-D3(BJ)": 4.35, "CCSD(T)": 4.29}, "agreement": "They agree on its sign, and span 0.25 eV (6% of ωB97M-V's).", "of_which_eV": {"zero-point": -0.2, "spin–orbit": 0.0}}, {"dissociative attachment": "e⁻ + SiMe3(OiPr) → SiMe3 + OiPr⁻", "eV": {"ωB97M-V": 3.44, "PBE0-D3(BJ)": 3.19, "r²SCAN-D4": 3.11, "B2GP-PLYP-D3(BJ)": 3.34, "CCSD(T)": 3.37}, "agreement": "They agree on its sign, and span 0.33 eV (10% of ωB97M-V's).", "of_which_eV": {"zero-point": -0.2, "spin–orbit": 0.0}}, {"ion pair": "e⁻ + SiMe3(OiPr) → SiMe3⁺ + OiPr⁻ + e⁻", "eV": {"ωB97M-V": 9.49, "PBE0-D3(BJ)": 9.43, "r²SCAN-D4": 9.4, "B2GP-PLYP-D3(BJ)": 9.51, "CCSD(T)": 9.63}, "agreement": "They agree on its sign, and span 0.23 eV (2% of ωB97M-V's).", "of_which_eV": {"zero-point": -0.22, "spin–orbit": 0.0}}]}], "notes": ["In ωB97M-V the lowest dissociative ionisation here is e⁻ + SiMe3(OiPr) → SiMe2(OiPr)⁺ + CH3 + 2 e⁻, at 9.74 eV. It's the lowest in the other methods too.", "In ωB97M-V the lowest dissociative attachment here is e⁻ + SiMe3(OiPr) → SiMe2(OiPr)⁻ + CH3, at 3.00 eV. It's the lowest in the other methods too."]}, "structures": [{"species": "SiMe3(OiPr)", "spin": "singlet", "in_ωB97X-D3(BJ)": {"parts": [{"part": "Si", "count": 1, "Hirshfeld_charge_e": 0.43}, {"part": "Me", "count": 1, "distances_Å": {"Si–C": 1.861}, "Hirshfeld_charge_e": -0.08}, {"part": "Me", "count": 2, "distances_Å": {"Si–C": 1.871}, "Hirshfeld_charge_e": -0.1}, {"part": "OiPr", "count": 1, "distances_Å": {"Si–O": 1.656}, "Hirshfeld_charge_e": -0.15}], "angles_degrees": {"C–Si–C": [109, 111], "C–Si–O": [106, 110]}, "zero_point_energy_eV": 5.738, "atoms_Å": "Si 0.000 0.000 0.000; C 0.250 -1.692 -0.735; H -0.666 -2.040 -1.238; H 1.065 -1.683 -1.476; H 0.507 -2.424 0.047; C -0.457 1.240 -1.325; H 0.360 1.348 -2.057; H -0.653 2.237 -0.898; H -1.360 0.920 -1.868; C 1.548 0.581 0.876; H 1.401 1.561 1.356; H 2.384 0.682 0.164; H 1.852 -0.137 1.655; C -1.484 0.652 3.331; C -1.711 0.948 1.854; C -3.177 1.195 1.520; O -1.242 -0.157 1.084; H -0.414 0.486 3.531; H -1.832 1.487 3.960; H -2.033 -0.258 3.620; H -1.136 1.858 1.589; H -3.576 2.046 2.094; H -3.772 0.299 1.759; H -3.296 1.410 0.447"}}, {"species": "SiMe3(OiPr)⁺", "spin": "doublet", "⟨S²⟩_in_ωB97M-V": 0.76, "starts_relaxed": {"by the learned potential": 28, "by DFT": 3}, "in_ωB97X-D3(BJ)": {"parts": [{"part": "Si", "count": 1, "Hirshfeld_charge_e": 0.54, "Hirshfeld_spin": 0.12}, {"part": "Me", "count": 2, "distances_Å": {"Si–C": 1.835}, "Hirshfeld_charge_e": 0.06, "Hirshfeld_spin": 0.05}, {"part": "Me", "count": 1, "distances_Å": {"Si–C": 2.152}, "Hirshfeld_charge_e": 0.28, "Hirshfeld_spin": 0.61}, {"part": "OiPr", "count": 1, "distances_Å": {"Si–O": 1.603}, "Hirshfeld_charge_e": 0.07, "Hirshfeld_spin": 0.17}], "angles_degrees": {"C–Si–C": [102, 120], "C–Si–O": [95, 113, 118]}, "zero_point_energy_eV": 5.672, "atoms_Å": "Si 0.000 0.000 0.000; C -0.148 -0.776 -1.656; H -1.192 -0.801 -1.999; H 0.473 -0.253 -2.398; H 0.214 -1.816 -1.577; C -0.731 1.991 -0.365; H 0.059 2.275 -1.074; H -0.688 2.444 0.631; H -1.729 1.809 -0.779; C 1.662 0.317 0.722; H 1.630 0.960 1.613; H 2.325 0.776 -0.027; H 2.101 -0.653 1.013; C -0.951 -1.577 3.086; C -1.292 -0.245 2.440; C -2.694 0.247 2.746; O -1.189 -0.413 0.992; H 0.072 -1.896 2.833; H -1.017 -1.484 4.181; H -1.657 -2.355 2.759; H -0.549 0.516 2.741; H -2.805 0.404 3.829; H -3.440 -0.496 2.423; H -2.903 1.200 2.238"}}], "run_times": ["ωB97X-D3(BJ) relaxations of a neutral species, with its vibrations, and its single points in four functionals and with spin–orbit coupling, and its ions at that structure, its Hartree–Fock orbitals and its dipole in small fields, in PySCF, 2 runs (20 to 24 atoms): 839 to 1,083 s each on 8 vCPUs (AMD EPYC).", "CCSD(T) in a quadruple-zeta basis, in PySCF, 3 runs (24 atoms): 611 to 21,437 s each on 32 vCPUs (AMD EPYC, Intel Xeon).", "search over the ions' shapes, conformers and spins, with the learned potential OrbMol-v2, 5 runs (4 to 24 atoms): 24 to 135 s each on 4 vCPUs (AMD EPYC).", "ωB97X-D3(BJ) relaxations of a cation, with its vibrations, and its single points in four functionals and with spin–orbit coupling, in PySCF, 2 runs (20 to 24 atoms): 447 to 1,371 s each on 8 vCPUs (AMD EPYC, Intel Xeon).", "ωB97X-D3(BJ) relaxations of an anion, in PySCF (24 atoms): 741 s on 8 vCPUs (AMD EPYC).", "CCSD(T) in a quadruple-zeta basis, in PySCF, 6 runs (20 atoms): 499 to 5,424 s each on 16 vCPUs (AMD EPYC, Intel Xeon).", "ωB97X-D3(BJ) relaxations of an anion, with its vibrations, and its single points in four functionals and with spin–orbit coupling, in PySCF (20 atoms): 711 s on 8 vCPUs (AMD EPYC).", "ωB97X-D3(BJ) relaxations of a neutral species, with its vibrations, and its single points in four functionals and with spin–orbit coupling, and its ions at that structure, its Hartree–Fock orbitals and its dipole in small fields, in PySCF, 3 runs (4 to 13 atoms): 35 to 657 s each on 4 vCPUs (AMD EPYC).", "CCSD(T) in a quadruple-zeta basis, in PySCF, 3 runs (4 atoms): 9 to 14 s each on 4 vCPUs (AMD EPYC).", "ωB97X-D3(BJ) relaxations of a cation, with its vibrations, and its single points in four functionals and with spin–orbit coupling, in PySCF, 3 runs (4 to 13 atoms): 17 to 291 s each on 4 vCPUs (AMD EPYC).", "ωB97X-D3(BJ) relaxations of an anion, with its vibrations, and its single points in four functionals and with spin–orbit coupling, in PySCF, 3 runs (4 to 13 atoms): 29 to 451 s each on 4 vCPUs (AMD EPYC).", "CCSD(T) in a quadruple-zeta basis, in PySCF, 6 runs (11 to 13 atoms): 56 to 615 s each on 8 vCPUs (AMD EPYC)."]}